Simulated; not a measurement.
{"formula": "Bi2B8O15", "space_group": "P2_1", "property": "large polarons", "method": {"name": "r²SCAN, by Fröhlich's model and Feynman's solution of it, from the band masses, the Born charges and the vibrations at Γ", "program": "dft", "known_error": "In our tests on six simple semiconductors and halides, the electrons' coupling lay within 20% of the value that follows from measurements in five (listed by Devreese, arXiv:cond-mat/0004497) and was half of it in CuCl (whose measured phonon we took from memory), and holes, edges of d or f bands and compounds of Pb, Bi or Po weren't tested."}, "notes": ["Spin–orbit coupling is left out. Where an edge is made of the levels of Bi, other than s levels, it can change that carrier's mass severalfold, and the other values change with the mass.", "Masses are in electron masses, at the polar phonons' energy from each band edge, and α is the Fröhlich coupling. The model leaves out short-range forces, which can trap a carrier whatever its α.", "Here k is in the reciprocal vectors of the cell that is given.", "The remaining notes are on the crystal's structure and ground state.", "With spin–orbit coupling a gap in r²SCAN is usually too narrow, so it needn't be nearer the real one than the gap without."], "caution": "Some of these results are doubtful; see the notes after them.", "values": {"electron_frohlich_coupling": null, "electron_polaron_binding_meV": null, "electron_polaron_mass_m_e": null, "hole_frohlich_coupling": 5.54, "hole_polaron_binding_meV": null, "hole_polaron_mass_m_e": null, "mean_longitudinal_polar_phonon_meV": 62}, "structure": {"cell": {"a": 4.324, "b": 22.235, "c": 6.489, "beta": 105.02}, "sites": [["Bi", "2a", 0.112, 0, 0.3948], ["Bi", "2a", 0.3243, 0.1366, 0.165], ["B", "2a", 0.0442, 0.3204, 0.2809], ["B", "2a", 0.0658, 0.2944, 0.9301], ["B", "2a", 0.072, 0.1385, 0.5827], ["B", "2a", 0.1153, 0.2513, 0.588], ["B", "2a", 0.1876, 0.8861, 0.0107], ["B", "2a", 0.216, 0.4979, 0.2349], ["B", "2a", 0.349, 0.6354, 0.2017], ["B", "2a", 0.3632, 0.9958, 0.9821], ["O", "2a", 0.0867, 0.3063, 0.4884], ["O", "2a", 0.0995, 0.096, 0.4169], ["O", "2a", 0.1048, 0.1987, 0.4852], ["O", "2a", 0.1109, 0.0021, 0.7825], ["O", "2a", 0.1124, 0.8441, 0.1482], ["O", "2a", 0.1177, 0.8723, 0.7951], ["O", "2a", 0.1543, 0.2522, 0.8064], ["O", "2a", 0.1601, 0.2838, 0.1468], ["O", "2a", 0.1728, 0.641, 0.9963], ["O", "2a", 0.2435, 0.6344, 0.3805], ["O", "2a", 0.3251, 0.1304, 0.7819], ["O", "2a", 0.3209, 0.4971, 0.0551], ["O", "2a", 0.3242, 0.9378, 0.0918], ["O", "2a", 0.3392, 0.0405, 0.1433], ["O", "2a", 0.3933, 0.4944, 0.4403]], "relaxed_in": "r²SCAN", "starting_structure": "a calculated one from the Materials Project"}, "ground_state": {"method": "r²SCAN", "program": "dft", "energy_above_hull_meV_per_atom": 10, "magnetic_order": "none"}, "notes_on_the_results": {"notes": ["ε∞ is 2.92 and ε₀ is 7.09, and 1/ε∞ − 1/ε₀, as a mean over directions, is 0.195. The longitudinal polar modes that screen most lie between 22 and 189 meV. One mean stands for them only roughly.", "Electrons, at Γ: the conductivity mass is 0.76, and α uses ⟨√m⟩² = 3.2. Summed over the polar modes, α is 5.71, and with a mean phonon of 63 meV the length √(ħ/2mω) is 4.4 Å. The polaron is bound by 399 meV, and its mass is 4.1. By direction and band, the masses run from about 1.2 to 18 or more, so one mass stands for them only roughly. The polaron's binding and mass are unsure, since so strongly coupled a carrier may well trap itself and hop, which a large polaron's model doesn't describe. None of these numbers for the electrons counts as a value, since in some directions their band turns back short of the energy at which its mass is fitted, which can make the conductivity mass several times too light, and since in r²SCAN another valley at a point near k = (0.03, 0, −0.35), or a flat stretch of the band, lies within 0.05 eV of their edge, and the model leaves that out.", "Holes, at the zone-boundary point k = (0.5, 0, −0.5): the conductivity mass is 2.0, and α uses ⟨√m⟩² = 3.0, over 2 bands. Summed over the polar modes, α is 5.54, and with a mean phonon of 63 meV the length √(ħ/2mω) is 4.5 Å. The polaron is bound by 385 meV, and its mass is 100. With the band's anisotropy, the coupling is taken to add to the polaron's mass as α = 8.70 would in a round band. The bands' mixing, which is left out, would make the polaron heavier. By direction and band, the masses run from about 0.74 to 21 or more, so one mass stands for them only roughly. The polaron's binding and mass count as no value, since so strongly coupled a carrier may well trap itself and hop, which a large polaron's model doesn't describe.", "The lowest vibration at Γ, at 16 cm⁻¹, is too near zero to tell whether the crystal would distort.", "The remaining notes are on the crystal's structure and ground state.", "The ground state's band edges weren't searched for again with spin–orbit coupling, so its gap with that may be too wide.", "Without spin–orbit coupling, a wide gap in r²SCAN of an oxide of Bi is typically within about 10% of the measured edge of absorption."]}, "run_times": {"this_property": ["r²SCAN DFPT Γ-point phonons, permittivity and Born charges with their ground state (50 atoms, 21 k-points, further k-points of its own for the field's response): 6.7 min on 16 vCPUs (AMD EPYC).", "r²SCAN single point with band energies, 3 runs (50 atoms, 21 k-points): from 23 s (bands at 11 k-points) to 2.5 min (bands at 105 k-points) on 16 vCPUs (Intel Xeon), summing to 4.7 min.", "Together these used 3.0 vCPU-hours."]}}